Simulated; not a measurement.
{"formula": "Mg3In2Ga2", "space_group": "P-1", "property": "optical response and colour of a metal", "method": {"name": "r²SCAN", "program": "dft", "known_error": "In our tests on 21 metals, its reflectance near 633 nm missed the measured one by 4 percentage points in the median, but by 19 to 28 in copper, TiN and AuAl₂, and in an earlier test by 38 in VN."}, "notes": ["The spectrum is that of independent particles, without local fields or spin–orbit coupling. The free electrons' damping isn't calculated, but taken as 0.1 eV. The transitions between bands are smeared by 0.1 eV, and their lifetimes, which would smooth peaks and dips, are left out.", "A reflectance is a flat surface's at normal incidence, and the colour is that of its mirror reflection in daylight. They and ε are means over polarisations. The film is free-standing and has that mean ε, and the sunlight is AM1.5G. The sphere is far smaller than the wavelength, and a value for a range is a mean over photon energy.", "The lowest plasmon is taken as the first energy at which ε₁ rises through zero with an ε₂ under 2, or under 5 if that zero is sharp. The strongest peak of energy loss can lie far higher. Over 8 eV ε₁ often grazes zero, so the plasmon can be many eV wide, and another zero could have counted. Its energy hasn't been tested against measurement."], "caution": "The crystal's structure or ground state is in some doubt; see the notes after the results.", "values": {"unscreened_plasma_energy_of_free_electrons_eV": 6.81, "least_unscreened_plasma_energy_over_polarisations_eV": 5.97, "polarisation_of_plasmon_and_onset": "in the direction in which the crystal conducts best", "lowest_plasmon_eV": 12.07, "interband_onset_eV": null, "reflectance_percent": {"450 nm": 83, "550 nm": 82, "633 nm": 81, "650 nm": 81}, "permittivity_at_633_nm": {"ε1": -33, "ε2": 30}, "interband_ε2": {"0.5 eV": 113, "0.75 eV": 87, "1 eV": 69, "1.25 eV": 56, "1.5 eV": 48, "2 eV": 28, "3 eV": 7.9, "5 eV": 1.7}, "plasmonic_quality_−ε1/ε2_at_633_nm": 1.1, "colour_CIELAB": {"L*": 93, "a*": 0, "b*": -1, "C*": 1}, "sunlight_absorbed_by_an_opaque_piece_percent": 19, "daylight_through_a_10_nm_film_percent": 12, "width_of_hyperbolic_range_eV": 0.0, "absorption_of_a_small_sphere_in_water_um2_per_um3": {"400 to 700 nm": 6.0, "700 to 1350 nm": 2.0}, "mean_interband_ε2_from_800_to_2500_nm": 72}, "structure": {"cell": {"a": 4.454, "b": 5.711, "c": 6.775, "alpha": 73.81, "beta": 81.28, "gamma": 66.41}, "sites": [["Mg", "1a", 0, 0, 0], ["Mg", "2i", 0.3048, 0.457, 0.8242], ["In", "2i", 0.3908, 0.1107, 0.2752], ["Ga", "2i", 0.0754, 0.7079, 0.4064]], "relaxed_in": "r²SCAN", "starting_structure": "a calculated one from the Alexandria database"}, "ground_state": {"method": "r²SCAN", "program": "dft", "energy_above_hull_meV_per_atom": 94, "magnetic_order": "none"}, "notes_on_the_results": {"notes": ["The free electrons' plasma energy is 6.81 eV (7.6 at 34° from b, 6.8 at 17° from a and 6.0 at 23° from c). The plasmon is given for light polarised in the direction in which the crystal conducts best. With the transitions between bands, the lowest plasmon lies at 12.07 eV, where that polarisation's ε₁ rises through zero and ε₂, with the free electrons' part, is 0.11.", "For light polarised in the direction in which the crystal conducts best, the ε₂ of the transitions between bands is already over 1 at 0.3 eV, the lowest energy that is looked at, so no onset is given. A clear window, in which it stays under 1 just above the plasmon, is looked for only where the plasmon lies under 5 eV.", "At 633 nm, depending on the polarisation, the reflectance runs from 78 to 86%, a contrast of 8 points.", "The absorption of a small sphere of it in water has no strong, clear peak between 0.5 and 5 eV, but rises to 94 μm² per μm³ by 5 eV. The sphere's plasmon needs ε₁ near −3.5 and a small ε₂.", "The remaining notes are on the crystal's structure and ground state.", "The crystal's relaxation moved far from the starting structure."]}, "run_times": {"this_property": ["r²SCAN single point with independent-particle optics (7 atoms, 432 k-points, 108-point k-mesh for the optics, 87 bands, k·p interpolation between the k-points): 20 s on 16 vCPUs (AMD EPYC)."]}}